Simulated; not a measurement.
{"formula": "AgAu14Ga", "space_group": "Amm2", "property": "Bader charges", "method": {"name": "r²SCAN, with Bader's analysis of the density", "program": "our DFT code", "known_error": "In our tests on over 100 crystals, our DFT code's and VASP's mean charges of an element differed by 0.01 e in the median, and by about 0.3 e at most, in perchlorates, where our DFT code's match a calculation with all the electrons."}, "notes": ["Sites are numbered by element in the order of the structure's list, and are given only where an element's atoms differ by 0.05 e or more.", "A Bader charge is not an oxidation state: in a salt it's usually smaller, and in an alloy it also counts how the atoms share the space.", "Our own script averages the atoms' charges, and gives any maximum of the density on a bond between two like atoms of a non-metal or metalloid to those atoms.", "Electrons between the atoms, as in an electride, count as an atom's unless the density has a maximum there.", "The values leave out spin–orbit coupling."], "values": {"mean_charges_e": {"Ag": 0.24, "Au": -0.06, "Ga": 0.66}, "charges_of_unlike_sites_e": {"Au1": -0.03, "Au2": -0.01, "Au3": -0.05, "Au4": -0.03, "Au5": -0.16, "Au6": -0.01, "Au7": -0.09}, "mean_basin_volumes_Å3": {"Ag": 15.4, "Au": 17.9, "Ga": 13.3}}, "structure": {"cell": {"a": 9.522, "b": 5.865, "c": 9.987}, "sites": [["Ag", "2a", 0, 0, 0], ["Au", "2b", 0.5, 0, 0.1627], ["Au", "2b", 0.5, 0, 0.6623], ["Au", "4c", 0.2452, 0, 0.3328], ["Au", "4c", 0.2507, 0, 0.8322], ["Au", "4d", 0, 0.2492, 0.7504], ["Au", "4e", 0.5, 0.2484, 0.4134], ["Au", "8f", 0.2453, 0.2485, 0.5808], ["Ga", "2a", 0, 0, 0.5031]], "relaxed_in": "r²SCAN", "starting_structure": "a calculated one from the Alexandria database"}, "ground_state": {"method": "r²SCAN", "program": "our DFT code", "energy_above_hull_meV_per_atom": 25, "magnetic_order": "none"}, "run_times": {"this_property": ["Our DFT code, r²SCAN single point with Bader charges (16 atoms, 768 k-points): 45 s on 16 vCPUs (AMD EPYC)."]}}